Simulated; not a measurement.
{"formula": "ZrTiIr2Sb2", "space_group": "Pm", "property": "Mössbauer parameters", "of": {"nucleus": "193Ir"}, "method": {"name": "r²SCAN", "program": "dft", "known_error": "These runs use's own PAW data, which differ from the ground state's."}, "notes": ["Spin–orbit coupling is left out, which can move the gradients at and beside Ir and Sb. In our tests it moved some heavy elements' by next to nothing, and Bi's in Bi₂Se₃ by over half.", "Where the asymmetry is near 1, the signs and Vzz's axis say little.", "The remaining notes are on the crystal's structure and ground state.", "The gap in r²SCAN is typically 20 to 30% too narrow, by our tests.", "With spin–orbit coupling a gap in r²SCAN is usually too narrow, so it needn't be nearer the real one than the gap without."], "caution": "The crystal's structure or ground state is in some doubt; see the notes after the results.", "structure": {"cell": {"a": 8.819, "b": 4.411, "c": 13.226, "beta": 109.46}, "sites": [["Zr", "1a", 0, 0, 0], ["Zr", "1a", 0.2511, 0, 0.4985], ["Zr", "1a", 0.5016, 0, -0.0001], ["Zr", "1b", 0.1245, 0.5, 0.7482], ["Ti", "1a", 0.7476, 0, 0.4962], ["Ti", "1b", 0.3769, 0.5, 0.2499], ["Ti", "1b", 0.6246, 0.5, 0.7461], ["Ti", "1b", 0.8746, 0.5, 0.2501], ["Ir", "1a", 0.1871, 0, 0.8744], ["Ir", "1a", 0.441, 0, 0.3713], ["Ir", "1a", 0.6868, 0, 0.8693], ["Ir", "1a", 0.9323, 0, 0.3726], ["Ir", "1b", 0.0644, 0.5, 0.1301], ["Ir", "1b", 0.3196, 0.5, 0.6249], ["Ir", "1b", 0.5667, 0.5, 0.1292], ["Ir", "1b", 0.806, 0.5, 0.6193], ["Sb", "1a", 0.1257, 0, 0.2513], ["Sb", "1a", 0.3784, 0, 0.7487], ["Sb", "1a", 0.6266, 0, 0.2504], ["Sb", "1a", 0.8695, 0, 0.744], ["Sb", "1b", 0.2521, 0.5, 0.0035], ["Sb", "1b", 0.5017, 0.5, 0.4954], ["Sb", "1b", 0.7507, 0.5, 0.9987], ["Sb", "1b", 0.9957, 0.5, 0.4966]], "relaxed_in": "r²SCAN", "starting_structure": "a calculated one from the Open Quantum Materials Database"}, "values": {"sites": {"Ir1": {"isomer_shift_mm_per_s": 0.49, "quadrupole_splitting_mm_per_s": -0.15, "Vzz_1e21_V_per_m2": -0.95, "asymmetry": 0.31, "Vzz_axis": "along its bonds to Sb and Zr"}, "Ir2": {"isomer_shift_mm_per_s": 0.47, "quadrupole_splitting_mm_per_s": -0.84, "Vzz_1e21_V_per_m2": -5.46, "asymmetry": 0.1, "Vzz_axis": "along its bonds to Sb and Zr"}, "Ir3": {"isomer_shift_mm_per_s": 0.36, "quadrupole_splitting_mm_per_s": -1.25, "Vzz_1e21_V_per_m2": -7.47, "asymmetry": 0.73, "Vzz_axis": "along a"}, "Ir4": {"isomer_shift_mm_per_s": 0.41, "quadrupole_splitting_mm_per_s": -0.86, "Vzz_1e21_V_per_m2": -5.53, "asymmetry": 0.17, "Vzz_axis": "along its bonds to Sb and Zr"}, "Ir5": {"isomer_shift_mm_per_s": 0.4, "quadrupole_splitting_mm_per_s": -1.2, "Vzz_1e21_V_per_m2": -6.95, "asymmetry": 0.86, "Vzz_axis": "along b"}, "Ir6": {"isomer_shift_mm_per_s": 0.51, "quadrupole_splitting_mm_per_s": 1.13, "Vzz_1e21_V_per_m2": 7.31, "asymmetry": 0.16, "Vzz_axis": "along its bonds to Sb and Ti"}, "Ir7": {"isomer_shift_mm_per_s": 0.47, "quadrupole_splitting_mm_per_s": -1.23, "Vzz_1e21_V_per_m2": -7.2, "asymmetry": 0.82, "Vzz_axis": "along b"}, "Ir8": {"isomer_shift_mm_per_s": 0.37, "quadrupole_splitting_mm_per_s": -0.79, "Vzz_1e21_V_per_m2": -5.1, "asymmetry": 0.01, "Vzz_axis": "along its bonds to Sb and Zr"}}, "mean_isomer_shift_mm_per_s": 0.44}, "ground_state": {"method": "r²SCAN", "program": "dft", "energy_above_hull_meV_per_atom": 12, "magnetic_order": "none"}, "notes_on_the_results": {"notes": ["The parameters are for atoms at rest. Velocities are for the γ ray of 73 keV. The splitting has the sign of eQVzz, for the ground level's tabulated quadrupole moment Q of +751 mb (Stone, IAEA, INDC(NDS)-0833, 2021). A site's number counts its element's sites in the structure's order.", "By Löwdin's projections in the DFT code, Ir3's d orbitals hold 8.17 electrons, and dxy + dx²−y² − (dxz + dyz)/2 − dz² is −0.02, with z along the axis of Vzz; Ir6's d orbitals hold 8.14 electrons, and dxy + dx²−y² − (dxz + dyz)/2 − dz² is +0.01, with z along the axis of Vzz; Ir7's d orbitals hold 8.16 electrons, and dxy + dx²−y² − (dxz + dyz)/2 − dz² is −0.02, with z along the axis of Vzz. These counts move charge from anions to cations, so they compare only between sites with like neighbours, and to about 0.03 electron. A positive imbalance makes Vzz more positive, but uneven p orbitals, which aren't counted, often outweigh it.", "The isomer shift is against Ir metal, from the density at the nucleus by a straight line that is fitted to the measured shifts of 7 sites. So few sites make the known error itself unsure, and five of them are complex ions, which we calculated in salts of our own choice.", "The remaining notes are on the crystal's structure and ground state.", "The ground state's band edges weren't searched for again with spin–orbit coupling, so its gap with that may be too wide."]}, "run_times": {"this_property": ["r²SCAN single point with electric field gradients (24 atoms, 72 k-points): 3.4 min on 4 vCPUs (Intel Xeon).", "r²SCAN single point (24 atoms, 72 k-points): 50 s on 16 vCPUs (AMD EPYC).", "Together these used 27 vCPU-minutes."]}}